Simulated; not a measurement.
{"formula": "Ca4BiAsI2", "space_group": "P2/m", "property": "effective masses", "method": {"name": "r²SCAN+rVV10 without spin–orbit coupling or phonons, as the bare bands' conductivity masses, averaged over each edge's carriers at 300 K", "program": "The DFT code and BoltzTraP2 26.3.1", "known_error": "Without spin–orbit coupling, masses in compounds of Tl, Pb, Bi, Po or At can be far off, and in our tests on two lead chalcogenides were about four times the measured ones or more."}, "notes": ["A carrier's mass is the harmonic mean over directions.", "The distance to the next band is the least at one k-point, among the states within 0.1 eV of the edge.", "Spin–orbit coupling on its heavy atoms can change the masses markedly.", "Coordinates of k are in the reciprocal axes of the conventional cell.", "The remaining notes are on the crystal's structure and ground state.", "The ground state's two gaps alone don't show whether spin–orbit coupling has inverted the bands.", "Without spin–orbit coupling, the gap in r²SCAN+rVV10 of a compound of Pb, Bi or Po can be far wider than the real one, as it is in PbTe and Bi₂Te₃.", "With spin–orbit coupling a gap in r²SCAN+rVV10 is usually too narrow, unless the bands are inverted, so it needn't be nearer the real one than the gap without."], "values": {"electron_mass_mₑ": 0.47, "electron_masses_by_direction_mₑ": {"at 10° from [10−1]": 0.43, "along b": 0.49, "at 10° from [101]": 0.52}, "electron_density_of_states_mass_mₑ": 0.71, "effective_density_of_conduction_states_at_300_K_per_cm3": 1.5e+19, "conduction_bottom_at": "zone-boundary point k = (0.5, 0.5, −0.5)", "distance_to_the_next_conduction_band_eV": 0.05, "hole_mass_mₑ": 0.69, "hole_masses_by_direction_mₑ": {"along b": 0.26, "at 7° from the normal to the ab plane": 3.2, "at 7° from a": 5.6}, "hole_density_of_states_mass_mₑ": 1.3, "effective_density_of_valence_states_at_300_K_per_cm3": 3.6e+19, "valence_top_at": "Γ", "distance_to_the_next_valence_band_eV": 0.24}, "structure": {"cell": {"a": 7.826, "b": 4.499, "c": 7.891, "beta": 109.33}, "sites": [["Ca", "2m", 0.2786, 0, 0.8002], ["Ca", "2n", 0.2498, 0.5, 0.2049], ["Bi", "1a", 0, 0, 0], ["As", "1e", 0.5, 0.5, 0], ["I", "1f", 0, 0.5, 0.5], ["I", "1g", 0.5, 0, 0.5]], "relaxed_in": "r²SCAN+rVV10", "starting_structure": "a calculated one from the Alexandria database"}, "ground_state": {"method": "r²SCAN+rVV10", "program": "dft", "energy_above_hull_meV_per_atom": 32, "magnetic_order": "none"}, "run_times": {"this_property": ["r²SCAN+rVV10 single point with band energies, 5 runs (8 atoms, 32 k-points): from 12 s (bands at 72 k-points) to 24 s (bands at 320 k-points) on 16 vCPUs (Intel Xeon), summing to 81 s.", "r²SCAN+rVV10 single point with band energies (8 atoms, 32 k-points, bands at 55 k-points): 21 s on 4 vCPUs (Intel Xeon).", "BoltzTraP2, band interpolation and Boltzmann transport (8 atoms, 4 bands, 633 irreducible k-points): 27 s on 4 vCPUs (AMD EPYC).", "Together these used 25 vCPU-minutes."]}}